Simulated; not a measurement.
{"formula": "KNaPuSe3", "space_group": "P2_1/m", "property": "refractive index and optical absorption", "method": {"name": "r²SCAN+rVV10 by independent particles, moved to HSE06's gap, without excitons, local fields, phonons or spin–orbit coupling", "program": "dft", "known_error": "We have no test on magnets, and in our tests on 54 other crystals with direct gaps over 1.2 eV, it missed the refractive index measured below the gap by 3% on average."}, "notes": ["Spin–orbit coupling, which is left out, splits a partly filled f shell, and may change the gap and this spectrum markedly.", "The onsets share the error of HSE06's gap. We have no test on such magnets, and in our tests on four magnetic dioxides of actinides HSE06 missed the measured gap by 0.3 eV on average.", "The remaining notes are on the crystal's structure and ground state.", "A partly filled 5f shell has several states in r²SCAN, and a calculation can end in one that is up to 0.1 eV per atom above the lowest, with another gap and another ranking of the magnetic orders.", "r²SCAN puts the filled 5f levels of plutonium too high and the empty ones too low, so the real gap may be much wider than r²SCAN's.", "r²SCAN+rVV10 can choose the wrong magnetic order, or give one to a crystal that really has none."], "caution": "Some of these results are doubtful; see the notes after them.", "values": {"refractive_index_at_long_wavelengths": 2.7, "electronic_permittivity": 7.31, "refractive_index_at_589_nm": 2.03, "refractive_index_at_589_nm_by_polarisation": {"along b": 1.74, "at 13° from c": 2.19, "at 11° from a": 2.39}, "birefringence_at_long_wavelengths": 0.695, "birefringence_at_589_nm": 0.646, "abbe_number": null, "onset_of_direct_absorption_at_1_per_μm_eV": 1.23, "onset_above_band_gap_eV": 0.13, "onset_of_direct_absorption_at_10_per_μm_eV": 1.34, "direct_absorption_at_589_nm_per_μm": 23, "efficiency_of_an_ideal_solar_cell_0.5_μm_thick_by_direct_absorption_percent": 28.4}, "structure": {"cell": {"a": 7.684, "b": 4.28, "c": 10.25, "beta": 92.01}, "sites": [["K", "2e", 0.0796, 0.25, 0.1618], ["Na", "2e", 0.7632, 0.25, 0.5067], ["Pu", "2e", 0.4162, 0.25, 0.8144], ["Se", "2e", 0.1181, 0.25, 0.667], ["Se", "2e", 0.4405, 0.25, 0.3264], ["Se", "2e", 0.6944, 0.25, 0.0151]], "relaxed_in": "r²SCAN+rVV10", "starting_structure": "a calculated one from the Alexandria database"}, "ground_state": {"method": "r²SCAN+rVV10", "program": "dft", "energy_above_hull_meV_per_atom": 57, "magnetic_order": "ferromagnetic", "kind_of_order_is_decided_in_this_method": false}, "notes_on_the_results": {"notes": ["Every transition is moved up by 0.87 eV, which makes the least direct gap 1.23 eV, as in HSE06. The band gap in HSE06 is 1.10 eV, and without phonons nothing is absorbed between the two.", "The transition across r²SCAN+rVV10's least direct gap, at Γ, is weak: its Kane energy 2|p|²/m is 0.02 eV, as a mean over polarisations. That is summed over the 2 transitions within about 0.03 eV of the lowest. The first transition at that point whose mean Kane energy is 1 eV or more lies 2.21 eV higher.", "Some polarisation reaches 1 per μm at 1.23 eV, and at 1.31 eV all of them do, a spread of 0.08 eV. The first polarisation lies at 24° from c and the last at 29° from a, 82° apart.", "Up to 8 eV, the mean ε₂, smoothed by 0.1 eV, has peaks of 6.0 at 1.4 eV, 5.2 at 2.0 eV, 3.9 at 3.7 eV and 4.7 at 5.1 eV.", "Light of 589 nm lies above the direct gap, so the index there is the real part of a complex one, which we haven't tested and which can change fast with the wavelength. The mean index doesn't rise from 656 nm to 486, where it is 2.65 and 2.22, so it has no Abbe number.", "Sunlight (AM1.5G) offers 44.2 mA/cm² above the band gap of 1.10 eV, of which a film 500 nm thick on a mirror, with no reflection at its front, absorbs 38.3 by direct transitions. With only the radiative loss of a perfect absorber with that gap, a film's efficiency would be 28.4%. That is as uncertain as the absorption near the edge.", "The shift exceeds the gap that it corrects, so the strength of the absorption near the edge is uncertain. Where that absorption is strong, the index is uncertain too, even at long wavelengths. In a magnet one shift for all transitions is crude, and those within an ion's own shell, which colour many such crystals, are missing. With Pu, spin–orbit coupling could lower the edge by anything from almost nothing to about 1.2 eV, and no value from this spectrum is corrected for that. If p, d or f levels of Pu form a band edge, spin–orbit coupling mixes them, which can brighten a weak or forbidden transition, though not one that parity forbids, and can shrink the spread between polarisations. r²SCAN+rVV10 misplaces the f levels of Pu, so the transitions from or to them are unreliable.", "The remaining notes are on the crystal's structure and ground state.", "The ground state's moments on plutonium are the spins alone, without the orbital moments that spin–orbit coupling brings. The real moments on plutonium, and their order, may be quite different, or they may vanish.", "The magnetic order is undecided, since the lowest states are too close to rank with confidence.", "The magnetic order is in doubt, since the runs that ranked the orders may have filled the orbitals differently.", "An earlier run with moments ended about 11 meV per atom below the ground state that is given, in a state of the electrons that the final runs didn't find again. So the crystal's energy is probably too high by about that, and the differences between its magnetic orders are in doubt."]}, "run_times": {"this_property": ["HSE06 single point with band energies, 3 runs (12 atoms, 30 k-points, spin-polarised): from 7.8 min (bands at 1 k-point) to 19 min (bands at 9 k-points) on 16 vCPUs (Intel Xeon), summing to 42 min.", "PBEsol+U single point, 2 runs (12 atoms, 8 k-points, spin-polarised): 20 to 60 s each on 4 vCPUs (Intel Xeon).", "PBEsol+U search for the lowest filling of the orbitals (12 atoms, 8 k-points, spin-polarised, light settings): 5.0 min on 4 vCPUs (Intel Xeon).", "r²SCAN+rVV10 single point with independent-particle optics, 2 runs (12 atoms, 120 k-points, spin-polarised): 94 s (1 k-point for the optics, 40 empty bands) and 11 min (85 empty bands, k·p interpolation between the k-points) on 16 vCPUs (Intel Xeon).", "Together these used 15 vCPU-hours."]}}